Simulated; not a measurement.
{"formula": "SiO2", "space_group": "P2_1/c", "property": "refractive index and optical absorption", "method": {"name": "r²SCAN by independent particles, moved to HSE06's gap, without excitons, local fields, phonons or spin–orbit coupling", "program": "dft", "known_error": "In our tests on 54 crystals with direct gaps over 1.2 eV, it missed the refractive index measured below the gap by 3% on average, while Abbe numbers were about a quarter too high, and absorption near the edge was often only half the measured."}, "notes": ["The onsets share the error of HSE06's gap. In our tests on 19 crystals other than halides to which it gave over 6 eV, HSE06 missed the measured gap, mostly an edge of absorption, by 0.65 eV on average, and was usually too narrow.", "The remaining notes are on the crystal's structure and ground state.", "The gap in r²SCAN is typically 20 to 30% too narrow, by our tests."], "caution": "The crystal's structure or ground state is in some doubt; see the notes after the results.", "values": {"refractive_index_at_long_wavelengths": 1.47, "electronic_permittivity": 2.16, "refractive_index_at_589_nm": 1.48, "birefringence_at_long_wavelengths": 0.005, "birefringence_at_589_nm": 0.005, "abbe_number": 91, "onset_of_direct_absorption_at_1_per_μm_eV": 9.1, "onset_above_band_gap_eV": 1.6, "onset_of_direct_absorption_at_10_per_μm_eV": 9.53, "direct_absorption_at_589_nm_per_μm": 0, "efficiency_of_an_ideal_solar_cell_0.5_μm_thick_by_direct_absorption_percent": 0.0}, "measured": ["Measured on SiO2 (amorphous): electronic permittivity 2.13 (293 K, square of refractive index).", "Measured on SiO2 (amorphous): electronic permittivity 2.098 (extrapolated from visible refractive index, refractive index dispersion).", "Measured on SiO2 (amorphous): electronic permittivity 2.15 (high-frequency dielectric constant).", "Measured on SiO2 (amorphous): refractive index 1.458 (visible).", "Measured on SiO2 (quartz, P3121): refractive index 1.54 (at 633 nm).", "Measured on SiO2 (amorphous): refractive index 1.46 (glass).", "Measured on SiO2 (quartz, P3121): size of the birefringence 0.009 (approximate value).", "Measured on SiO2 (quartz, P3121): size of the birefringence 0.009 (amethyst quartz).", "Measured on SiO2 (phase not stated): size of the birefringence 0.009."], "structure": {"cell": {"a": 8.53, "b": 4.936, "c": 9.801, "beta": 124.07}, "sites": [["Si", "4e", 0.1242, 0.1057, 0.2881], ["Si", "4e", 0.3739, 0.241, 0.6633], ["O", "4e", 0.0569, 0.7057, 0.7676], ["O", "4e", 0.1995, 0.1602, 0.172], ["O", "4e", 0.2951, 0.1618, 0.4761], ["O", "4e", 0.4732, 0.5193, 0.2806]], "relaxed_in": "r²SCAN", "starting_structure": "a calculated one from the Materials Project"}, "ground_state": {"method": "r²SCAN", "program": "dft", "energy_above_hull_meV_per_atom": 8, "magnetic_order": "none"}, "notes_on_the_results": {"notes": ["Every transition is moved up by 1.18 eV, which makes the least direct gap 7.50 eV, as in HSE06. That is also its band gap.", "The transition across r²SCAN's least direct gap, at Γ, is forbidden or nearly so: its Kane energy 2|p|²/m is under 0.01 eV. The first transition at that point whose mean Kane energy is 1 eV or more lies 1.76 eV higher.", "Direct absorption that is under 1 per μm, but can still matter in a thick piece, begins at the least direct gap of 7.50 eV.", "The polarisations' onsets lie close together: their spread, from where one reaches 1 per μm to where all do, is 0.08 eV.", "Up to 15 eV, the mean ε₂, smoothed, has a peak of 2.7 at 12.5 eV.", "The remaining notes are on the crystal's structure and ground state.", "The crystal lies 8 meV per atom above another structure of this formula, a measured one (COD 9005017) in space group P3_221."]}, "run_times": {"this_property": ["HSE06 single point (24 atoms, 16 k-points): 37 s on 16 vCPUs (AMD EPYC).", "r²SCAN single point with independent-particle optics, 2 runs (24 atoms, 54 k-points): 20 s (1 k-point for the optics, 50 empty bands) and 7.1 min (78 empty bands) on 4 vCPUs (AMD EPYC).", "Together these used 40 vCPU-minutes."]}}